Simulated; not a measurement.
{"formula": "C10H18Cl2CoN6", "space_group": "P-1", "property": "refractive index and optical absorption", "method": {"name": "r²SCAN+rVV10 by independent particles, moved to HSE06's gap, without excitons, local fields, phonons or spin–orbit coupling", "program": "dft", "known_error": "We have no test on magnets, and in our tests on 54 other crystals with direct gaps over 1.2 eV, it missed the refractive index measured below the gap by 3% on average."}, "notes": ["In a magnet one shift for all transitions is crude, and those within an ion's own shell, which colour many such crystals, are missing.", "The onsets share the error of HSE06's gap. In our tests on 44 magnetic insulators of 3d metals, HSE06 missed the measured gap, mostly an edge of absorption, by 0.7 eV on average, and was usually too wide.", "Coordinates of k are in the reciprocal axes of the conventional cell.", "The remaining notes are on the crystal's structure and ground state.", "Without a U, the gap in r²SCAN+rVV10 of a compound with moments on an open d shell can be several times too narrow.", "r²SCAN+rVV10 can choose the wrong magnetic order, or give one to a crystal that really has none."], "values": {"refractive_index_at_long_wavelengths": 1.66, "electronic_permittivity": 2.76, "refractive_index_at_589_nm": 1.69, "refractive_index_at_589_nm_by_polarisation": {"at 33° from b": 1.64, "nearly perpendicular to the ab plane": 1.67, "at 16° from a": 1.75}, "birefringence_at_long_wavelengths": 0.102, "birefringence_at_589_nm": 0.114, "abbe_number": 37, "onset_of_direct_absorption_at_1_per_μm_eV": 3.93, "onset_above_band_gap_eV": 0.01, "onset_of_direct_absorption_at_10_per_μm_eV": 4.32, "direct_absorption_at_589_nm_per_μm": 0, "efficiency_of_an_ideal_solar_cell_0.5_μm_thick_by_direct_absorption_percent": 0.1}, "structure": {"cell": {"a": 9.063, "b": 8.938, "c": 9.884, "alpha": 93.9, "beta": 105.96, "gamma": 108.68}, "sites": [["Co", "2i", 0.1436, 0.2677, 0.3418], ["C", "2i", 0.0436, 0.9367, 0.1595], ["C", "2i", 0.1197, 0.7739, 0.4507], ["C", "2i", 0.1281, 0.8415, 0.1237], ["C", "2i", 0.1359, 0.1067, 0.8694], ["C", "2i", 0.1614, 0.7201, 0.5903], ["C", "2i", 0.2794, 0.6322, 0.7821], ["C", "2i", 0.2941, 0.9349, 0.1761], ["C", "2i", 0.2915, 0.6681, 0.6501], ["C", "2i", 0.3843, 0.5723, 0.891], ["C", "2i", 0.4419, 0.9003, 0.1695], ["N", "2i", 0.0611, 0.6819, 0.0503], ["N", "2i", 0.0733, 0.7146, 0.6812], ["N", "2i", 0.1527, 0.0804, 0.2309], ["N", "2i", 0.1462, 0.6598, 0.7957], ["N", "2i", 0.3031, 0.0767, 0.2401], ["N", "2i", 0.4197, 0.6649, 0.5974], ["H", "2i", 0.023, 0.6772, 0.3688], ["H", "2i", 0.0634, 0.3575, 0.9852], ["H", "2i", 0.0981, 0.6073, 0.1145], ["H", "2i", 0.1094, 0.6605, 0.8869], ["H", "2i", 0.1662, 0, 0.8511], ["H", "2i", 0.2274, 0.8125, 0.4148], ["H", "2i", 0.1792, 0.1873, 0.7988], ["H", "2i", 0.0768, 0.8742, 0.4581], ["H", "2i", 0.2026, 0.166, 0.9801], ["H", "2i", 0.3414, 0.5546, 0.9836], ["H", "2i", 0.4079, 0.1731, 0.3035], ["H", "2i", 0.3867, 0.4588, 0.8446], ["H", "2i", 0.3904, 0.6615, 0.4901], ["H", "2i", 0.452, 0.7976, 0.2203], ["H", "2i", 0.4491, 0.5658, 0.617], ["H", "2i", 0.437, 0.8725, 0.0584], ["H", "2i", 0.4466, -0.0032, 0.7767], ["H", "2i", 0.5113, 0.656, 0.928], ["Cl", "2i", 0.2699, 0.4788, 0.2468], ["Cl", "2i", 0.2783, 0.261, 0.5653]], "relaxed_in": "r²SCAN+rVV10", "starting_structure": "a measured one from the Crystallography Open Database"}, "ground_state": {"method": "r²SCAN+rVV10", "program": "dft", "energy_above_hull_meV_per_atom": 156, "magnetic_order": "antiferromagnetic"}, "notes_on_the_results": {"notes": ["Every transition is moved up by 1.93 eV, which makes the least direct gap 3.93 eV, as in HSE06. That is also its band gap, to within 0.02 eV.", "The transition across r²SCAN+rVV10's least direct gap, at the zone-boundary point k = (0, 0.5, 0), is weak: its Kane energy 2|p|²/m is 0.02 eV, as a mean over polarisations. The first transition at that point whose mean Kane energy is 1 eV or more lies 3.02 eV higher.", "Some polarisation reaches 1 per μm at 3.93 eV, and at 4.44 eV all of them do, a spread of 0.50 eV. The first polarisation lies at 13° from b and the last at 51° from a, 66° apart. In between, the strongest absorption falls back to 0.18 per μm, at 4.20 eV.", "Up to 11 eV, the mean ε₂, smoothed by 0.1 eV, has 6 peaks, of which the lowest in energy and the most prominent are 0.54 at 4.5 eV, 1.6 at 6.6 eV, 2.1 at 7.9 eV and 2.1 at 9.3 eV.", "The remaining notes are on the crystal's structure and ground state.", "Its volume ends 6% smaller than in the measured structure from which it began. The calculation leaves out thermal and zero-point expansion."]}, "run_times": {"this_property": ["HSE06 single point with band energies (74 atoms, 12 k-points, bands at 8 k-points, spin-polarised): 2.0 min on 32 vCPUs (AMD EPYC).", "r²SCAN+rVV10 single point with independent-particle optics (74 atoms, 60 k-points, 305 bands, k·p interpolation between the k-points, spin-polarised): 7.2 min on 16 vCPUs (AMD EPYC).", "r²SCAN+rVV10 single point with independent-particle optics (74 atoms, 60 k-points, 1 k-point for the optics, 105 empty bands, spin-polarised): 3.7 min on 16 vCPUs (AMD EPYC).", "Together these used 4.0 vCPU-hours."]}}